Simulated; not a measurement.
{"formula": "Mg6Rh5Sn", "space_group": "Immm", "property": "Mössbauer parameters", "of": {"nucleus": "119Sn"}, "method": {"name": "r²SCAN", "program": "dft", "known_error": "In our tests its isomer shifts missed 27 measured ones by 0.12 mm/s on average, and its splittings were typically a quarter off, and too large for tin(II)."}, "notes": ["The parameters are for atoms at rest. Velocities are for the γ ray of 23.87 keV. The splitting has the sign of eQVzz, for the excited level's tabulated quadrupole moment Q of −132 mb (Stone, IAEA, INDC(NDS)-0833, 2021).", "The isomer shift is against CaSnO₃ or SnO₂, from the density at the nucleus by a straight line that is fitted to the measured shifts of 27 sites. How well it ranks similar crystals hasn't been tested.", "Spin–orbit coupling is left out, which can move the gradients at and beside Sn. In our tests it moved some heavy elements' by next to nothing, and Bi's in Bi₂Se₃ by over half."], "structure": {"cell": {"a": 4.397, "b": 6.547, "c": 13.002}, "sites": [["Mg", "4g", 0, 0.2145, 0], ["Mg", "8l", 0, 0.2702, 0.3237], ["Rh", "2b", 0, 0.5, 0.5], ["Rh", "4i", 0, 0, 0.1715], ["Rh", "4j", 0.5, 0, 0.3506], ["Sn", "2c", 0.5, 0.5, 0]], "relaxed_in": "r²SCAN", "starting_structure": "a calculated one from the Alexandria database"}, "values": {"sites": {"Sn": {"isomer_shift_mm_per_s": 1.77, "quadrupole_splitting_mm_per_s": -1.08, "Vzz_1e21_V_per_m2": 12.8, "asymmetry": 0.34, "Vzz_axis": "along b"}}}, "ground_state": {"method": "r²SCAN", "program": "dft", "energy_above_hull_meV_per_atom": 68, "magnetic_order": "none"}, "notes_on_the_results": {"notes": ["By Löwdin's projections, Sn's valence shell holds 1.59 s and 3.54 p electrons, of which the p orbital along the axis of Vzz holds 1.11 electrons, and the two across it 1.21 each on average. These counts move charge from anions to cations, so they compare only between sites with like neighbours, and to about 0.03 electron. In our tests an imbalance of under 0.2 electron followed the gradient poorly. In a few test crystals an s electron was worth about +3.6 mm/s of shift, and a p electron −0.4."]}, "run_times": {"this_property": ["r²SCAN single point with electric field gradients (12 atoms, 1,024 k-points): 13 s on 16 vCPUs (AMD EPYC).", "r²SCAN single point with electric field gradients (12 atoms, 480 k-points): 22 s on 4 vCPUs (AMD EPYC).", "r²SCAN single point (12 atoms, 480 k-points): 63 s on 4 vCPUs (Intel Xeon).", "Together these used 9.1 vCPU-minutes."]}}